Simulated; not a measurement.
{"formula": "La2Ag2O2TeSe", "space_group": "P4mm", "property": "point defect", "of": {"defect": "F on Se's site"}, "method": {"name": "r²SCAN supercell at one k-point, searched from several starting structures in PBEsol, corrected for its size, and set against HSE06's band edges", "program": "VASP 6.6.1, with our DFT code for the band edges and the permittivity, and pydefect 0.10.1 for the correction"}, "notes": ["Charges from +1 to −1 were calculated, in a supercell of 64 atoms whose images lie 11.8 Å apart. There, at one mean-value k-point, away from Γ, VASP relaxed twelve defect structures with PBEsol, and then, with r²SCAN, the best at each charge that the defect held. A relaxation stops, often at its first step in the second functional, once it is predicted to gain under 4 meV more in the first or 8 meV in the second, and that gain is counted. One that runs out of steps may have up to 50 meV left. The size correction (after Kumagai and Oba) uses a static permittivity of 17 to 23 by axis.", "F₂ and O₂ are taken as no richer than at 1000 K and 1 bar, and all else is at 0 K.", "The remaining notes are on the crystal's structure and ground state.", "r²SCAN puts Cu's and Ag's filled d levels too high, so such a compound's gap is typically 0.6 to 1.1 eV too narrow, and can close.", "With spin–orbit coupling a gap in r²SCAN is usually too narrow, so it needn't be nearer the real one than the gap without."], "caution": "Some of these results are doubtful; see the notes after them.", "structure": {"cell": {"a": 4.183, "c": 9.701}, "sites": [["Ag", "2c", 0.5, 0, 0], ["La", "1a", 0, 0, 0.3555], ["La", "1b", 0.5, 0.5, 0.5995], ["O", "2c", 0.5, 0, 0.4788], ["Te", "1a", 0, 0, 0.7943], ["Se", "1b", 0.5, 0.5, 0.1888]], "relaxed_in": "r²SCAN", "starting_structure": "a calculated one from the Open Quantum Materials Database"}, "values": {"host_band_gap_eV": 2.05, "stable_charges": [1, 0, -1], "transition_levels": [{"charges": "+1/0", "above_valence_band_eV": 0.89, "below_conduction_band_eV": 1.16}, {"charges": "0/-1", "above_valence_band_eV": 0.9, "below_conduction_band_eV": 1.15}], "formation_energy_with_fermi_level_at_valence_band_top_eV": {"+1": 1.42, "0": 2.31, "-1": 3.21}, "formation_energy_with_fermi_level_in_mid_gap_eV": 2.19, "growth_for_these_energies": {"favours_the_defect": "most", "chemical_potentials_from_elements_at_0_K_eV": {"F": -4.38, "Se": -0.79}, "in_equilibrium_with": ["elemental Ag", "solid LaAgOSe from OQMD", "solid LaOF from the Materials Project"]}, "unpaired_electrons": {"+1": 0, "0": 1, "-1": 0}, "capture_of_a_carrier": {"charge_before": 0, "captures": "electron", "zero_phonon_line_eV": 1.14, "relaxation_energy_eV": 0.44, "mean_phonon_energy_meV": 16, "huang_rhys_factor": 28.0, "classical_barrier_to_nonradiative_capture_eV": 0.28, "emission_peak_if_radiative_eV": 0.7, "emission_width_at_300_K_eV": 0.36}}, "ground_state": {"method": "r²SCAN", "program": "our DFT code", "energy_above_hull_meV_per_atom": 3, "magnetic_order": "none"}, "notes_on_the_results": {"notes": ["Aligned by the mean electrostatic potential, HSE06's valence-band top lies 0.32 eV below r²SCAN's, and its conduction-band bottom 0.10 eV above r²SCAN's, whose gap is 1.62 eV with the supercell's settings. These values leave out spin–orbit coupling, which narrows the ground state's gap by 0.19 eV. Unless it is said below, a deep level stays put while those edges move, so its depth changes by that edge's shift.", "At a charge of +1, it has 1 Ag at 2.57 Å, 2 La at 2.60 Å and 1 O at 2.78 Å, where Se had 4 Ag at 2.78 Å and 4 La at 3.37 Å (of which 3 Ag are now 3.40 to 3.96 Å away and 2 La are now 3.89 Å away), and lies 1.0 Å off the site. At a charge of 0, with one unpaired electron and 64% of the atoms' spin on four Ag, two Te and one F, it has 2 La at 2.50 Å, 1 O at 2.64 Å and 1 Ag at 2.80 Å, where Se had 4 Ag at 2.78 Å and 4 La at 3.37 Å (of which 3 Ag are now 3.36 to 3.78 Å away and 2 La are now 3.76 Å away), and lies 1.1 Å off the site. At a charge of −1, it has 4 O at 2.52 to 3.01 Å and 5 La at 2.59 to 3.31 Å, where Se had 4 Ag at 2.78 Å and 4 La at 3.37 Å (of which 4 Ag are now 3.35 to 3.71 Å away), and lies 1.3 Å off the site.", "These energies put the crystal 3 meV per atom above its competing phases of other formulas, which is within the functional's error, so it is taken as level with them, which narrows the chemical potentials' range or fixes them.", "At a charge of 0 the defect can capture an electron from the conduction-band bottom, which frees 1.14 eV. The atoms then move, by 7.3 amu^½ Å in mass-weighted distance, and give 0.44 eV to phonons, so the emission peaks at 0.70 eV. Of that relaxation, 0.14 eV is the correction for the cell's size, mostly for the ions' polarisation beyond it. The motion and its forces are only those within the cell. By the forces that set off that motion, the phonons' mean energy is 16 meV, and so the Huang–Rhys factor is 28. That makes the band 0.20 eV wide at half its height in the cold, and 0.36 eV at 300 K. The two states' parabolas cross 0.28 eV up, which is the classical barrier to capture without light. Any error in HSE06's gap passes into these energies. Stiff modes rule the phonons' mean energy, so the Huang–Rhys factor is a lower bound. In our tests in GaN, this method's emission peaks were 0.15 to 0.9 eV too low.", "The charge 0 is stable by only 0.01 eV, which is within this method's error, so it may not be stable at all. Only the nearest neighbours are listed, so longer bonds may be left out."], "on_the_method": {"known_error": "Twenty donors' levels were 0.15 eV from measured ones on average, but the seven deeper than 0.1 eV were 0.4 off and the worst 1.4; formation energies were 0.5 eV off for Schottky and Frenkel pairs, nearly all in halides, and a like calculation of neutral oxygen vacancies was 0.8 eV off."}}, "run_times": {"this_property": ["Our DFT code, r²SCAN single point (8 atoms, 64 k-points): 11 s on 4 vCPUs (AMD EPYC).", "Our DFT code, HSE06 single point with band energies (8 atoms, 64 k-points, bands at 1 k-point): 46 s on 16 vCPUs (AMD EPYC).", "Our DFT code, r²SCAN single point with band energies (8 atoms, 147 k-points, bands at 4 k-points): 12 s on 4 vCPUs (AMD EPYC).", "Our DFT code, r²SCAN DFPT Γ-point phonons, permittivity and Born charges with their ground state (8 atoms, 100 k-points, further k-points of its own for the field's response): 39 s on 16 vCPUs (AMD EPYC).", "pydefect, finite-size charge corrections, 12 runs: 2 to 3 s each on 4 vCPUs (AMD EPYC), summing to 25 s.", "Its runs, timed or not, include those on the perfect crystal, and any on an element, but not those behind its hull of competing phases."]}}